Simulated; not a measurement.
{"formula": "Sm4HoN5", "space_group": "I4", "property": "band gap", "method": {"name": "HSE06, without phonons or spin–orbit coupling", "program": "our DFT code", "known_error": "In our tests on six semiconductors with 4f electrons in the core, HSE06's gap was narrower than the measured one, mostly an edge of absorption, by 0.35 eV on average and by up to 0.6."}, "notes": ["Real 4f levels can lie within the gap, and absorb light below it.", "Coordinates of k are in the reciprocal axes of the conventional cell.", "The remaining notes are on the crystal's structure and ground state.", "Sm and Ho are calculated as trivalent, with their 4f electrons held in the core, so those moments and levels are left out. Their PAW files are pslibrary's, regenerated with an added f projector that was set by agreement with VASP.", "Sm's empty 4f level may really lie below the conduction band, and narrow the gap."], "values": {"band_gap_eV": 0.72, "gap_type": "indirect", "valence_top_at": "Γ", "conduction_bottom_at": "zone-boundary point k = (1, 0, 0)", "least_direct_gap_eV": 0.97, "least_direct_gap_at": "zone-boundary point k = (1, 0, 0)"}, "structure": {"cell": {"a": 7.923, "c": 5.024}, "sites": [["Sm", "8c", 0.1005, 0.2989, 0], ["Ho", "2a", 0, 0, 0.4978], ["N", "2a", 0, 0, 0.0131], ["N", "8c", 0.098, 0.2943, 0.5074]], "relaxed_in": "r²SCAN", "starting_structure": "a calculated one from the Alexandria database"}, "ground_state": {"method": "r²SCAN", "program": "our DFT code", "energy_above_hull_meV_per_atom": 12, "band_gap_eV": 0.25, "magnetic_order_without_4f_moments": "none"}, "run_times": {"this_property": ["Our DFT code, HSE06 single point with band energies, 2 runs (10 atoms, 6×6×6 k-mesh, bands at 3 k-points): 4.8 to 5.2 min each on 16 vCPUs (Intel Xeon)."]}}